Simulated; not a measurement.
{"material": "amorphous B₅₆Si₄₄ oxide", "nominal_atomic_percent": {"B": 20.59, "O": 63.24, "Si": 16.18}, "how_its_cells_were_made": "The learned potential PET-MAD-S 1.6 cooled 6 melts of about 99 atoms (starting temperature 4100 to 4500 K) at 110 to 120 K/ps, with its pressure corrected to DFT's, to 45% of their starting temperature, and then to 300 K in a few ps. VASP, in r²SCAN+rVV10 without spin, then relaxed each glass's atoms and volume at 0 K. Springs kept the hot anions from pairing. So fast a quench leaves more disorder than a real glass has, and the composition may really crystallise or unmix.", "caution": "Some of these results are doubtful; see the notes after them.", "cells": 6, "density": {"method": "The volume that VASP's r²SCAN+rVV10 gave after the learned potential's quench.", "known_error": "It was 4% from the measured density (root mean square) in 45 oxide glasses and dense films.", "g_per_cm3": 2.06}, "thermal_conductivity": {"method": "Calculated by the harmonic theory of Allen and Feldman, in r²SCAN+rVV10 without spin, by our plane-wave PAW DFT code. That relaxed each cell's atoms again at its volume, to 0.003 eV/Å, and found its force constants by perturbation theory, at 500 eV and Γ. They were interpolated to 4×4×4 wavevectors, with the long-ranged forces of the Born charges. A mode's diffusivity sums its couplings to the others by the heat flux, and we gave that sum's delta function a Gaussian's standard deviation of 1.8 to 1.9 meV, which is four spacings of the lower half of the modes. The modes have Bose–Einstein statistics, and the structure is frozen at every temperature. Anharmonicity, the long free paths of sound waves, any electrons' heat and a film's interfaces are left out.", "known_error": "It usually reads low, and it failed its check on films. For about 55 bulk oxide glasses at room temperature, it gave a median 0.8 of the measured value, and 0.65 to 1.1 for eight in ten. About a quarter of those were measured as diffusivities, which we multiplied by our own heat capacities. For 19 oxide and nitride films the median was 0.8 too, but that range was 0.5 to 1.6, and it predicted the changes between one laboratory's films no better than assuming none. In–Zn and In–Ga–Zn oxides read 0.45 to 0.75, and no oxide of Hf or Zr could be checked. Other temperatures are nearly unchecked, and the cold values can be much lower still, as Si₃N₄'s was at 100 K.", "numerical_tests": "In tests on three to fourteen oxide cells each, other k-points, a higher cutoff or HSE06 moved the value at 300 K by under 2%. Twice the atoms moved Al₂O₃'s by 2%, and SiO₂'s by −1 ± 8%. VASP's force constants, with our own sum, agreed within 3% in two cells.", "cautions": ["Some of these results are doubtful; see the notes after them."], "at_300_k_w_per_m_k": 0.704, "its_standard_error_over_the_cells": 0.02, "by_cell_at_300_k_w_per_m_k": {"1": 0.764, "2": 0.661, "3": 0.657, "4": 0.695, "5": 0.703, "6": 0.746}, "thermal_diffusivity_at_300_k_mm2_per_s": 0.425, "by_temperature_w_per_m_k": {"100 K": 0.35, "150 K": 0.477, "200 K": 0.572, "250 K": 0.645, "300 K": 0.704, "400 K": 0.792, "500 K": 0.853, "600 K": 0.897}, "notes_on_the_results": {"cautions": ["In cell 6, some interpolated modes away from Γ are imaginary, and are left out."]}}, "minimum_thermal_conductivity": {"method": "Cahill and Pohl's formula, for comparison, with the speeds of sound from Voigt's averages of VASP's r²SCAN+rVV10 elastic constants. For those a learned potential proposed how the ions follow a strain.", "known_error": "For about 75 oxides and nitrides, the value at 300 K was a median 1.0 times the measured one, and 0.7 to 1.6 for eight in ten. Such cells' Young's moduli average about a fifth under the measured ones, so the speeds are probably a tenth low.", "longitudinal_and_transverse_speeds_km_per_s": [4.78, 2.79], "at_300_k_w_per_m_k": 0.91, "at_high_temperature_w_per_m_k": 1.0}, "thermodynamics": {"method": "Our harmonic sums over the same r²SCAN+rVV10 modes of our DFT code, at constant volume.", "known_error": "They weren't checked against measurements. They leave out anharmonicity, expansion, the glass transition and the configurational entropy.", "heat_capacity_j_per_g_k": {"100 K": 0.305, "150 K": 0.455, "200 K": 0.587, "250 K": 0.703, "300 K": 0.805, "400 K": 0.968, "500 K": 1.09, "600 K": 1.17}, "vibrational_entropy_at_300_k_j_per_k_and_mole_of_atoms": 13.8, "zero_point_energy_mev_per_atom": 118.0}, "vibrations": {"method": "Our sums over the same harmonic r²SCAN+rVV10 modes and Allen–Feldman diffusivities of our DFT code, with the cells pooled. A participation ratio is 1 where all atoms share a mode's energy equally.", "known_error": "They weren't checked against measurements. In four cells of various glasses, VASP's wavenumbers agreed within about 5 cm⁻¹ (root mean square). So small a cell describes the lowest band poorly, and overstates a localised mode's participation ratio.", "columns": ["per cent of the modes", "their mean diffusivity in mm²/s", "per cent of the conductivity at 300 K", "their mean participation ratio at Γ", "per cent of the infrared intensity at Γ, by the Born charges of every cell"], "by_wavenumber_per_cm": {"0 to 100": [7.8, 0.673, 22.6, 0.44, 0.0], "100 to 200": [10.7, 0.536, 23.8, 0.4, 0.1], "200 to 300": [9.1, 0.477, 16.7, 0.4, 0.4], "300 to 400": [9.7, 0.402, 13.4, 0.41, 1.9], "400 to 500": [9.1, 0.331, 9.0, 0.4, 4.1], "500 to 600": [6.2, 0.263, 4.1, 0.35, 3.4], "600 to 700": [8.6, 0.231, 4.0, 0.24, 3.9], "700 to 800": [5.7, 0.3, 2.8, 0.3, 2.4], "800 to 900": [4.2, 0.191, 1.0, 0.24, 3.0], "900 to 1000": [5.0, 0.155, 0.8, 0.2, 8.1], "1000 to 1100": [4.6, 0.111, 0.4, 0.15, 10.7], "1100 to 1200": [5.2, 0.157, 0.4, 0.14, 14.6], "1200 to 1300": [2.9, 0.109, 0.1, 0.11, 9.7], "1300 to 1400": [5.9, 0.298, 0.5, 0.18, 27.1], "1400 to 1500": [4.3, 0.385, 0.3, 0.17, 8.8], "1500 to 1600": [0.8, 0.28, 0.0, 0.08, 1.0], "1600 to 1700": [0.1, 0.021, 0.0, 0.03, 0.1], "2000 to 2100": [0.2, 0.009, 0.0, 0.02, 0.5]}}, "dielectric_response": {"method": "Perturbation theory in r²SCAN+rVV10 by our DFT code, on a shifted 2×2×2 mesh, with the ions' part from the harmonic modes at Γ. One soft mode can dominate that part in a cell, so these are medians over every cell.", "known_error": "These weren't themselves checked against measurements. In 356 oxide cells both constants were a median 2% above those of a method in VASP, whose static constant erred by about 25% against measured oxides. That one was 1.6 to 1.8 times too high for five of nine films with much La or Zr, and only 0.4 to 0.6 of the four highest measured constants, those of Nb₂O₅, SrTa₂O₆, LaLuO₃ and a bismuth borate.", "electronic_dielectric_constant": 2.15, "static_dielectric_constant": 3.64, "mean_born_charges_e": {"B": 2.22, "O": -1.56, "Si": 3.27}}, "notes_on_the_results": {"caution": ["In these cells, as last relaxed in r²SCAN+rVV10 by our DFT code, boron has only two neighbours within 2 Å at 3 of 122 sites. The learned potential's fast quench often leaves such atoms, which a real glass needn't have. In r²SCAN+rVV10, cells with them typically have a harmonic mode at 1,800 to 2,100 cm⁻¹, which cells without them lack."]}, "run_times": ["r²SCAN+rVV10 relaxation, perturbation theory with a field and Allen–Feldman sums in our DFT code, 6 runs (98 to 103 atoms): 313 to 464 s each on 16 vCPUs (AMD EPYC)."]}